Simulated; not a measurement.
{"formula": "TlBr2Cl", "space_group": "Pnna", "property": "electric field gradients and quadrupole couplings", "method": {"name": "r²SCAN+rVV10", "program": "dft", "known_error": "In our tests on 74 crystals, 83 quadrupole couplings of various elements lay typically 10% from the measured ones, and within 25% four times in five, though small ones can be far off."}, "notes": ["The gradients are for atoms at rest. Vzz is the tensor's principal value of largest size. A coupling is the size of eQVzz/h, for the isotope's tabulated quadrupole moment Q (Stone, IAEA, INDC(NDS)-0833, 2021).", "Spin–orbit coupling is left out, which can move the gradients at and beside Tl. In our tests it moved some heavy elements' by next to nothing, and Bi's in Bi₂Se₃ by over half.", "We haven't compared a gradient at Tl with measurement, so the known error doesn't cover it.", "The remaining notes are on the crystal's structure and ground state.", "The gap of a halide in r²SCAN+rVV10 is typically 25 to 35% too narrow, by our tests."], "values": {"sites": {"Tl": {"Vzz_1e21_V_per_m2": -14.7, "asymmetry": 0.07}, "Br": {"Vzz_1e21_V_per_m2": -34.6, "asymmetry": 0.77, "isotope": "79Br", "quadrupole_coupling_size_MHz": 258, "highest_NQR_line_MHz": 141}, "Cl": {"Vzz_1e21_V_per_m2": 15.5, "asymmetry": 0.69, "Vzz_axis": "at 27° to its shortest bond (to Tl)", "isotope": "35Cl", "quadrupole_coupling_size_MHz": 30.6, "highest_NQR_line_MHz": 16.5}}}, "structure": {"cell": {"a": 6.679, "b": 6.23, "c": 11.472}, "sites": [["Tl", "4c", 0.25, 0, 0.0956], ["Br", "8e", 0.0753, 0.2498, 0.9142], ["Cl", "4d", 0.0712, 0.25, 0.25]], "relaxed_in": "r²SCAN+rVV10", "starting_structure": "a calculated one from the Alexandria database"}, "ground_state": {"method": "r²SCAN+rVV10", "program": "dft", "energy_above_hull_meV_per_atom": 11, "magnetic_order": "none"}, "notes_on_the_results": {"notes": ["By Löwdin's projections, Cl's p orbital along the axis of Vzz holds 1.61 electrons, and the two across it 1.89 each on average. These counts move charge from anions to cations, so they compare only between sites with like neighbours, and to about 0.03 electron. In our tests such counts followed large changes of a gradient, but not always those of about 10%."]}, "run_times": {"this_property": ["r²SCAN+rVV10 single point with electric field gradients (16 atoms, 90 k-points): 10 s on 16 vCPUs (Intel Xeon).", "r²SCAN+rVV10 single point (16 atoms, 90 k-points): 9 s on 16 vCPUs (AMD EPYC).", "Together these used 5.1 vCPU-minutes."]}}